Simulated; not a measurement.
{"formula": "ScMg2SnC", "space_group": "P4/mmm", "property": "Mössbauer parameters", "of": {"nucleus": "119Sn"}, "method": {"name": "r²SCAN", "program": "dft", "known_error": "In our tests its isomer shifts missed 27 measured ones by 0.12 mm/s on average, and its splittings were typically a quarter off, and too large for tin(II)."}, "notes": ["The parameters are for atoms at rest. Velocities are for the γ ray of 23.87 keV. The splitting has the sign of eQVzz, for the excited level's tabulated quadrupole moment Q of −132 mb (Stone, IAEA, INDC(NDS)-0833, 2021).", "The isomer shift is against CaSnO₃ or SnO₂, from the density at the nucleus by a straight line that is fitted to the measured shifts of 27 sites. How well it ranks similar crystals hasn't been tested.", "Spin–orbit coupling is left out, which can move the gradients at and beside Sn. In our tests it moved some heavy elements' by next to nothing, and Bi's in Bi₂Se₃ by over half."], "values": {"sites": {"Sn": {"isomer_shift_mm_per_s": 1.95, "quadrupole_splitting_mm_per_s": -0.89, "Vzz_1e21_V_per_m2": 10.7, "asymmetry": 0, "Vzz_axis": "along c"}}}, "structure": {"cell": {"a": 4.428, "c": 4.535}, "sites": [["Sc", "1a", 0, 0, 0], ["Mg", "2e", 0, 0.5, 0.5], ["Sn", "1c", 0.5, 0.5, 0], ["C", "1b", 0, 0, 0.5]], "relaxed_in": "r²SCAN", "starting_structure": "a calculated one from the Alexandria database"}, "ground_state": {"method": "r²SCAN", "program": "dft", "energy_above_hull_meV_per_atom": 98, "magnetic_order": "none"}, "notes_on_the_results": {"notes": ["By Löwdin's projections, Sn's valence shell holds 1.62 s and 3.79 p electrons, of which the p orbital along the axis of Vzz holds 1.26 electrons, and the two across it 1.27 each on average. These counts move charge from anions to cations, so they compare only between sites with like neighbours, and to about 0.03 electron. In our tests an imbalance of under 0.2 electron followed the gradient poorly. In a few test crystals an s electron was worth about +3.6 mm/s of shift, and a p electron −0.4."]}, "run_times": {"this_property": ["r²SCAN single point with electric field gradients, 2 runs (5 atoms): 24 s (2,000 k-points) and 40 s (4,356 k-points) on 4 vCPUs (Intel Xeon).", "r²SCAN single point (5 atoms, 972 k-points): 17 s on 4 vCPUs (Intel Xeon).", "Together these used 5.4 vCPU-minutes."]}}